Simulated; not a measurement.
{"formula": "TiCoRhGa", "space_group": "F-43m", "property": "relaxed structure and formation energy", "method": {"name": "r²SCAN", "program": "dft", "known_error": "On magnetic metals in our tests, it missed measured formation enthalpies by 0.08 eV per atom and volumes by 2% on average. Its competing phases and elements may have used any of our builds. Put on one zero, their energies agreed within 0.13 meV per atom in nine of ten, but about one magnetic run in fifty ended in another state."}, "notes": ["A learned potential took the relaxation's first steps, and DFT finished it. No distortion of lower symmetry was looked for, except any that an order of spins or orbitals brings, so the crystal may be unstable against one.", "The hull is built from a list of measured and predicted phases of these elements, in the same method. Most of those were relaxed by a learned potential and then loosely by DFT, which in a few left the potential's cell as it was.", "In our tests the cohesive energies of 22 transition metals missed by 0.4 eV per atom on average, and a compound carries its elements' errors in proportion.", "The states at the Fermi level are averaged over about 0.1 eV.", "Our list of phases has no other structure of this formula, so none was compared.", "r²SCAN puts the magnetic metals Cr, Fe and Co too low in energy beside many of their compounds, so one that has been made can seem unstable, most of all where that element is among its competing phases. In our tests, the formation energies of CoSb, Co₂P, Zr₂Co, HfCo₂, FeGe, FeSi and Cr₃Si lay about 0.1 to 0.2 eV per atom above measured ones, but those of Pt's alloys with Cr or Fe (CrPt₃, FePt, FePt₃ and Fe₃Pt) lay about as far below.", "r²SCAN can give a metal moments that are too large, or that the real one lacks, and can choose the wrong order."], "values": {"formation_energy_eV_per_atom": -0.72, "energy_above_hull_meV_per_atom": 10, "cohesive_energy_eV_per_atom": 5.14, "band_gap_eV": 0.0, "states_at_fermi_level_per_eV_per_atom": 0.31, "unenhanced_sommerfeld_coefficient_mJ_per_K2_per_mol_of_atoms": 0.74, "density_g_per_cm3": 8.71, "volume_Å3_per_atom": 13.31, "magnetic_order": "antiferromagnetic", "kind_of_order_is_decided_in_this_method": true, "net_moment_μB_per_formula_unit": 0.0, "dimensions_of_bonding": 3, "is_polar": false, "nearest_neighbours_Å": {"Co–Ga": 2.59, "Ti–Co": 2.59, "Ti–Rh": 2.59}, "neighbours": {"Ti": "4 Co at 2.59 Å, 4 Rh at 2.59 Å and 6 Ga at 2.99 Å", "Co": "4 Ti at 2.59 Å, 4 Ga at 2.59 Å and 6 Rh at 2.99 Å", "Rh": "4 Ti at 2.59 Å, 4 Ga at 2.59 Å and 6 Co at 2.99 Å", "Ga": "4 Co at 2.59 Å, 4 Rh at 2.59 Å and 6 Ti at 2.99 Å"}, "lowest_mixture_of_other_formulas": [{"formula": "Co2TiGa", "space_group": "Fm-3m", "share_of_atoms": 0.5, "formation_energy_eV_per_atom": -0.509, "structure_is_from": "the Materials Project"}, {"formula": "Rh2TiGa", "space_group": "I4/mmm", "share_of_atoms": 0.5, "formation_energy_eV_per_atom": -0.951, "structure_is_from": "OQMD"}], "energy_above_that_mixture_meV_per_atom": 10}, "structure": {"cell": {"a": 5.972}, "sites": [["Ti", "4a", 0, 0, 0], ["Co", "4c", 0.25, 0.25, 0.25], ["Rh", "4d", 0.75, 0.75, 0.75], ["Ga", "4b", 0.5, 0.5, 0.5]], "relaxed_in": "r²SCAN", "before_relaxation": {"source": "a calculated one from the Open Quantum Materials Database", "space_group": "F-43m", "cell": {"a": 5.986}, "sites": [["Ti", "4a", 0, 0, 0], ["Co", "4c", 0.25, 0.25, 0.25], ["Rh", "4d", 0.75, 0.75, 0.75], ["Ga", "4b", 0.5, 0.5, 0.5]]}}, "notes_on_the_results": {"notes": ["The formation energy is relative to ω-Ti (lower in r²SCAN than its usual form), ferromagnetic fcc Co (lower in r²SCAN than its usual form), fcc Rh and α-Ga."]}, "run_times": {"relaxation_and_ground_state": ["The learned potential PET-OMat, first guess at the structure, which DFT may not use (4 atoms): 10 s on 4 vCPUs (AMD EPYC).", "r²SCAN single point, 7 runs: from 5 s (4 atoms, 9×9×9 k-mesh, light settings) to 36 s (8 atoms, 810 k-points, spin-polarised) on 4 vCPUs (AMD EPYC), summing to 1.8 min.", "r²SCAN single point (16 atoms, 256 k-points, spin-polarised, light settings): 16 s on 16 vCPUs (AMD EPYC).", "r²SCAN relaxation (4 atoms, 9×9×9 k-mesh, spin-polarised, 4 steps): 13 s on 4 vCPUs (AMD EPYC).", "r²SCAN relaxation (4 atoms, 16×16×16 k-mesh, spin-polarised, 4 steps): 13 s on 16 vCPUs (AMD EPYC).", "r²SCAN single point with band energies (8 atoms, 810 k-points, bands at 207 k-points, spin-polarised): 21 s on 16 vCPUs (AMD EPYC).", "Together these used 22 vCPU-minutes."]}}